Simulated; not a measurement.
{"formula": "Mg2SbN3", "space_group": "Cmc2_1", "property": "second-order optical susceptibility", "method": {"name": "r²SCAN perturbation theory to third order, for the electrons at low frequency with the ions held", "program": "The DFT code, with our own scripts for the figures over directions", "known_error": "In our tests on 17 crystals with gaps over 1.5 eV in r²SCAN, a main entry was typically 15% from the one measured with infrared light and at worst 3 times it, in NaNO₂, and small entries were far rougher."}, "notes": ["The response has local fields but no excitons, and keeps r²SCAN's own gap, which is about 2.0 eV on its k-mesh, though a mesh can miss the band edges.", "d is half of χ⁽²⁾, in Voigt's notation with x, y and z along a, b and c. Symmetry, and Kleinman's at low frequency, gives the entries that aren't listed, and all change sign in the inverted crystal.", "A powder's d is Kurtz and Perry's root mean square over orientations, which ignores phase matching. The largest d is a size, without its sign.", "The values leave out spin–orbit coupling.", "The remaining notes are on the crystal's structure and ground state.", "The gap in r²SCAN is typically 20 to 30% too narrow, by our tests."], "structure": {"cell": {"a": 10.256, "b": 5.897, "c": 5.357}, "sites": [["Mg", "8b", 0.1703, 0.1622, 0], ["Sb", "4a", 0, 0.3245, 0.4942], ["N", "4a", 0, 0.347, 0.8752], ["N", "8b", 0.1605, 0.1745, 0.3894]], "relaxed_in": "r²SCAN", "starting_structure": "a calculated one from the Materials Project"}, "values": {"powder_d_pm_per_V": 2.84, "largest_d_with_pump_and_harmonic_polarised_alike_pm_per_V": 4.81, "light_polarised_for_that_d": "at θ = 56° from z and φ = 0° from x", "d_pm_per_V": {"d31": -4.35, "d33": 1.17, "d32": -0.75}, "refractive_indices_for_light_polarised": {"along a": 2.196, "along b": 2.202, "along c": 2.3}, "miller_ratio_pm_per_V": 0.045}, "ground_state": {"method": "r²SCAN", "program": "dft", "energy_above_hull_meV_per_atom": 0, "magnetic_order": "none"}, "notes_on_the_results": {"notes": ["Miller's ratio is the powder's d over the cube of the mean linear susceptibility. The run bounds its own numerical error at 0.03 pm/V in an entry of d."]}, "run_times": {"this_property": ["r²SCAN DFPT Raman tensors and χ⁽²⁾ with their ground state (12 atoms, 80 k-points, 8×8×8 k-mesh for the field's response in a reduced basis): 23 min on 16 vCPUs (Intel Xeon)."]}}